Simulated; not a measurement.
{"formula": "Sc2MnGa5", "space_group": "I4/mmm", "property": "orbital make-up of the electronic states", "method": {"name": "r²SCAN, with Löwdin's projections of the states", "program": "our DFT code", "known_error": "In our tests on 61 crystals, our DFT code and VASP agreed within 0.05 eV on a centre and 1 point on a share nine times in ten, but another choice of orbitals often changes a share by 10 to 60% of itself, and typically moves a centre by 0.1 eV, or by 0.3 for an early metal's d and 0.7 for a metal's p."}, "notes": ["Our DFT code projects the states on free atoms' orbitals, made orthogonal by Löwdin's method, and our own script averages over energy, so counts and shares are approximate.", "A shell's centre is the mean energy of the middle 80% of its filled states, over all its element's atoms, and its marks are the means around their 10% and 90% points. Its count includes its share of the bonds, so a formally empty shell has one too.", "Energies are from the Fermi level, and states are counted down to −12 eV, or −17 for Sc 3d, Ga 4s and Ga 4p. A shell may have gaps between its marks, so its centre is a mean and needn't be a level. Weight in a distant band can pull a mark far out, and the centre too.", "Densities of states are of both spins, and are converged to about 5%, except beside narrow peaks and in dips. Those at the Fermi level are averaged over about 0.1 eV, so beside a steep edge they take in its tail.", "The rest of the states lies in shells that aren't named, such as most elements' outer s, or in no orbital, as between the atoms. Most metals' empty p shells aren't projected on, so their neighbours' counts and shares take in part of that weight.", "The d shell of Sc is wide enough to take in part of the neighbours' states, so its weight in the filled states and at the Fermi level can be too high.", "The remaining notes are on the crystal's structure and ground state.", "r²SCAN can give a metal moments that are too large, or that the real one lacks, and can choose the wrong order."], "values": {"filled_shells": {"Sc 3d": {"electrons_per_atom": 2.1, "centre_eV": -2.11, "lower_mark_eV": -6.0, "upper_mark_eV": -0.4}, "Mn 3d": {"electrons_per_atom": 5.5, "centre_eV": -3.49, "lower_mark_eV": -4.5, "upper_mark_eV": -1.5}, "Ga 4s": {"electrons_per_atom": 1.1, "centre_eV": -6.5, "lower_mark_eV": -9.8, "upper_mark_eV": -2.4}, "Ga 4p": {"electrons_per_atom": 2.2, "centre_eV": -3.55, "lower_mark_eV": -8.2, "upper_mark_eV": -0.9}}, "states_at_the_fermi_level_per_eV_per_atom": 0.41, "mean_states_per_eV_per_atom_in_ranges_from_the_fermi_level": {"−1.5 to 0 eV": 0.44, "−0.3 to 0 eV": 0.34, "0 to 0.3 eV": 0.56, "0 to 1.5 eV": 0.53}, "shares_at_the_fermi_level_percent": {"Sc 3d": 41, "Ga 4p": 27, "Mn 3d": 20, "Ga 4s": 7, "the rest": 6}, "states_at_the_fermi_level_per_eV_per_atom_of_its_element": {"Sc 3d": 0.66, "Mn 3d": 0.65, "Ga 4s": 0.043, "Ga 4p": 0.18}}, "structure": {"cell": {"a": 5.793, "c": 8.035}, "sites": [["Sc", "4c", 0, 0.5, 0], ["Mn", "2a", 0, 0, 0], ["Ga", "2b", 0, 0, 0.5], ["Ga", "8f", 0.25, 0.25, 0.25]], "relaxed_in": "r²SCAN", "starting_structure": "a calculated one from the Alexandria database"}, "ground_state": {"method": "r²SCAN", "program": "our DFT code", "energy_above_hull_meV_per_atom": 50, "magnetic_order": "antiferromagnetic"}, "notes_on_the_results": {"notes": ["Within 1.5 eV of the Fermi level the density of states, per eV and atom and averaged over about 0.1 eV, is highest (0.65) at +1.10 eV. Within 1.5 eV of the Fermi level it is lowest (0.33) at −0.15 eV."]}, "run_times": {"this_property": ["Our DFT code, r²SCAN single point with density of states (16 atoms, 180 k-points, 1,152-point k-mesh for the density of states, spin-polarised): 2.2 min on 16 vCPUs (Intel Xeon)."]}}